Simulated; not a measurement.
{"formula": "GaAlAs2", "space_group": "P-4m2", "property": "a dopant's or impurity's charge states, levels and formation energy", "of": {"defect": "interstitial Li"}, "series": ["Guests between the atoms in GaAlAs2 (P-4m2)", "Li between the atoms in different crystals"], "results": {"r²SCAN": {"method": {"name": "r²SCAN supercell at one k-point, searched from several starting structures in PBEsol, corrected for its size, and set against HSE06's band edges, with the energies of the states that are stable or nearly so from a larger supercell of 96 atoms at four k-points", "program": "VASP 6.6.1 for the supercells and the alignment of the band edges, and our DFT code for the host's permittivities, gap in HSE06 and competing phases, with our own scripts for the search, the relaxations and the size correction", "known_error": "As it's run here, against 10 measured levels of interstitials (all in Si or Ge), this method was 0.08 eV off on average, or 7% of the gap (18% at worst), where guessing mid-gap is 27% off. Any that it didn't find in the gap (2) count as at its edge. That passed our mark. The tests of the method as it's run here weren't blind: the calculation, and our rules for which values count, were refined after results on those cases had been seen, though nothing was fitted to them. Formation energies were checked only for 8 interstitial 3d metals in Si, and were 0.43 eV (16%) from measured ones on average, and mostly too low.", "formation_energies": "They are VASP's, all lowered by 0.01 eV, which is our DFT code's difference from it on single points at a charge of +1, each with its own elements. That is because VASP's PAW files here are lighter."}, "values": {"host_band_gap_in_HSE06_eV": 1.85, "stable_charges": [1, 0], "transition_levels": [{"charges": "+1/0", "rests_on": "a hydrogen-like model with r²SCAN's band mass", "above_valence_band_eV": 1.83, "below_conduction_band_eV": 0.02, "kind": "shallow donor"}], "formation_energy_with_fermi_level_at_valence_band_top_eV": {"+1": -0.39, "0": 1.44}, "formation_energy_with_fermi_level_in_mid_gap_eV": 0.53, "growth_for_these_energies": {"favours_the_defect": "most", "chemical_potentials_from_elements_at_0_K_eV": {"Li": -0.95}, "in_equilibrium_with": ["solid Li₂Ga₇ from the Materials Project", "solid GaAs from the Materials Project", "solid AlAs from the Materials Project", "solid Li₃AlAs₂ (structure from our own calculations)"]}}, "bader_charges": {"method": "Bader's partition of r²SCAN's density in our DFT code, on VASP's structures and spins, in units of e. They are usually much smaller than formal charges.", "by_the_cell's_charge": {"+1": {"guest": 0.87, "nearest_neighbours": [{"element": "Ga", "count": 4, "mean_charge": 0.76, "in_the_perfect_crystal": 0.79}, {"element": "Al", "count": 2, "mean_charge": 2.09, "in_the_perfect_crystal": 2.11}, {"element": "As", "count": 4, "mean_charge": -1.52, "in_the_perfect_crystal": -1.45}]}}}, "second_code": {"method": "Our DFT code repeated the stable states in r²SCAN as single points on VASP's structures and spins, with its own PAW files and its own energies of the elements. It then searched each for a lower electronic state, with the spin free and the atoms held. The structures, the band edges, any change in a larger supercell and any hydrogen-like estimate are taken from the first calculation, so those aren't checked.", "formation_energy_from_the_elements_in_mid_gap": {"VASP_eV": -0.41, "dft_eV": -0.42, "difference_as_percent": -2.2}, "search_by_charge": {"+1": "It found no state more than 0.05 eV lower."}}}, "HSE06": {"method": {"name": "HSE06 supercell at one k-point, with the atoms relaxed from where r²SCAN left them after a search in PBEsol, and corrected for its size, with r²SCAN's changes of energy in a larger supercell of 96 atoms at four k-points", "program": "Our DFT code, after the semilocal runs in VASP 6.6.1, with our own scripts for the search, the relaxations and the size correction", "known_error": "As it's run here, against 9 measured levels of interstitials (all in Si or Ge), this method was 0.13 eV off on average, or 12% of the gap (28% at worst), where guessing mid-gap is 26% off. Any that it didn't find in the gap (2) count as at its edge. That missed our pass mark, since it lacked over a fifth of the levels. It gave no value for 1 more. The tests of the method as it's run here weren't blind: the calculation, and our rules for which values count, were refined after results on those cases had been seen, though nothing was fitted to them."}, "values": {"host_band_gap_eV": 1.85, "stable_charges": [1, 0], "transition_levels": [{"charges": "+1/0", "rests_on": "a hydrogen-like model with r²SCAN's band mass", "above_valence_band_eV": 1.83, "below_conduction_band_eV": 0.02, "kind": "shallow donor"}]}}, "DD-RSH-CAM": {"method": {"name": "DD-RSH-CAM supercell at one k-point, with the atoms relaxed from where r²SCAN left them after a search in PBEsol, and corrected for its size, with r²SCAN's changes of energy in a larger supercell of 96 atoms at four k-points", "program": "Our DFT code, after the semilocal runs in VASP 6.6.1, with our own scripts for the search, the relaxations and the size correction", "known_error": "As it's run here, against 9 measured levels of interstitials (all in Si or Ge), this method was 0.23 eV off on average, or 20% of the gap (54% at worst), and mostly too high, where guessing mid-gap is 26% off. Any that it didn't find in the gap (2) count as at its edge. That missed our pass mark, since it lacked over a fifth of the levels. It gave no value for 1 more. The tests of the method as it's run here weren't blind: the calculation, and our rules for which values count, were refined after results on those cases had been seen, though nothing was fitted to them."}, "values": {"host_band_gap_eV": 2.01, "stable_charges": [1, 0], "transition_levels": [{"charges": "+1/0", "rests_on": "a hydrogen-like model with r²SCAN's band mass", "above_valence_band_eV": 2.0, "below_conduction_band_eV": 0.02, "kind": "shallow donor"}]}}}, "agreement": "The functionals r²SCAN, HSE06 and DD-RSH-CAM agree that this defect can turn positive (a donor level), and that it is stable at a charge of +1 and 0. A level counts here however deep it is, and needn't dope the crystal. The one level that can be compared is (+1/0): r²SCAN, HSE06 and DD-RSH-CAM make it shallow by the same hydrogen-like model, and differ by 1% of the gap. These results aren't independent: the hybrids start from r²SCAN's structures and spins, or from each other's, and try no other charge, and r²SCAN takes HSE06's band edges.", "formation_energy_from_the_elements_in_mid_gap": {"about": "The guest comes from its element at 0 K, and any atom that it replaces returns to its own, so no compound limits their chemical potentials. The Fermi level is in the middle of HSE06's gap, and each method has its own lowest charge there. The elements have r²SCAN's structures and magnetic orders in each method, but for weak moments and moves worth under 0.05 eV, and any change that r²SCAN found in a larger supercell is added in each. Unless it's noted otherwise, the r²SCAN and rev-vdW-DF2 values are VASP's, shifted by our DFT code's difference from it on single points in r²SCAN. The HSE06 value comes from the same code and supercells as its levels, with no dispersion forces. The rev-vdW-DF2 value comes from single points in VASP on r²SCAN's structures and spins, at each charge within 0.5 eV of the lowest in r²SCAN. HSE06's and rev-vdW-DF2's formation energies haven't been checked against measurements.", "r²SCAN": {"program": "VASP, shifted towards our DFT code", "charge": 1, "energy_eV": -0.42}, "HSE06": {"program": "our DFT code", "charge": 1, "energy_eV": -0.4, "by_charge_with_fermi_level_at_valence_band_top_eV": {"+1": -1.32}}, "rev-vdW-DF2": {"program": "VASP, shifted towards our DFT code", "charge": 1, "energy_eV": -0.34}, "agreement": {"on_the_sign": "they agree", "spread_eV": 0.08, "spread_as_percent_of_the_mean_size": 21}}, "explaining_quantities": {"about": "These are for the first supercell, and the charges that came out stable, except those whose energy is only an estimate. Each functional relaxes from the last one's structure, and stops once it's predicted to gain under 8 meV more (16 in r²SCAN, after its first step), so distances may be a few hundredths of an Å off its own minimum, or still the last one's. One k-point can split bonds that should be equal, by as much as 6% for a soft centre in a narrow gap, and so a splitting of that size doesn't show a real distortion. A guest's move off its site may be false too. Orbitals are Kohn–Sham ones at the supercell's one k-point, which misses the band edges, and count from that functional's own valence-band top with no correction for the cell's charge, so they aren't transition levels. The nearest atoms needn't all be bonded.", "host_band_edges_on_r²SCAN's_structure_with_the_mean_potentials_aligned": {"r²SCAN": {"valence_band_top_eV": 0.0, "conduction_band_bottom_eV": 1.45}, "HSE06": {"valence_band_top_eV": -0.2, "conduction_band_bottom_eV": 1.65}}, "host_static_permittivity_in_r²SCAN_principal_values": [11.8, 11.8, 11.8], "r²SCAN": {"moments_and_shares": "within VASP's atomic spheres", "by_charge": {"+1": {"no_atom_moved_in_this_functional": true, "nearest_atoms_Å": {"As": [2.48, 2.5, 2.5, 2.5], "Ga": [2.88, 2.89, 2.89, 2.9], "Al": [2.9, 2.91]}, "largest_move_of_a_host_atom_Å": 0.07, "the_cell's_moment_μB": 0, "highest_filled_orbital": {"eV": -0.2, "percent_on_the_guest": 0}, "lowest_empty_orbital": {"eV": 2.05, "percent_on_the_guest": 1}}}}, "HSE06": {"moments_and_shares": "Hirshfeld's and Voronoi's, in our DFT code", "by_charge": {"+1": {"no_atom_moved_in_this_functional": true, "nearest_atoms_Å": {"As": [2.48, 2.5, 2.5, 2.5], "Ga": [2.88, 2.89, 2.89, 2.9], "Al": [2.9, 2.91]}, "largest_move_of_a_host_atom_Å": 0.07, "the_cell's_moment_μB": 0, "highest_filled_orbital": {"eV": -0.23, "percent_on_the_guest": 0}, "lowest_empty_orbital": {"eV": 2.41, "percent_on_the_guest": 2}}}}, "DD-RSH-CAM": {"moments_and_shares": "Hirshfeld's and Voronoi's, in our DFT code", "by_charge": {"+1": {"no_atom_moved_in_this_functional": true, "nearest_atoms_Å": {"As": [2.49, 2.5, 2.5, 2.5], "Ga": [2.88, 2.89, 2.89, 2.9], "Al": [2.9, 2.91]}, "largest_move_of_a_host_atom_Å": 0.07, "the_cell's_moment_μB": 0, "highest_filled_orbital": {"eV": -0.23, "percent_on_the_guest": 0}, "lowest_empty_orbital": {"eV": 2.47, "percent_on_the_guest": 2}}}}}, "structure": {"host": {"relaxed_in": "r²SCAN", "relaxed_by": "our DFT code", "cell": {"a": 4.014, "c": 5.669}, "sites": [["Ga", "1a", 0, 0, 0], ["Al", "1c", 0.5, 0.5, 0.5], ["As", "2g", 0, 0.5, 0.2507]], "starting_structure": "an ordered model of a disordered alloy, made by putting other elements into a structure from the Materials Project or the Crystallography Open Database and relaxing it with the learned potential PET-OMat"}, "defect_in_r²SCAN": {"supercell_vectors_Å": [[-4.014, -8.028, -5.669], [4.014, -8.028, 5.669], [-8.028, 4.014, 5.669]], "the_16_nearest_atoms_from_the_guest_by_charge_Å": {"+1": [["As", 0.0, -2.02, -1.44], ["As", 2.03, 0.01, 1.46], ["As", -0.01, 2.04, -1.45], ["As", -2.04, 0.01, 1.45], ["Ga", 2.04, -2.04, 0.02], ["Ga", -2.05, -2.04, 0.0], ["Ga", 2.04, 2.05, 0.0], ["Al", 0.0, 0.01, -2.9], ["Ga", -2.05, 2.05, 0.0], ["Al", -0.01, 0.01, 2.91], ["As", 4.01, -1.99, -1.44], ["As", 0.0, -2.01, 4.26], ["As", -2.01, -4.02, 1.43], ["As", 2.01, 0.01, -4.27], ["As", -2.03, 0.0, -4.26], ["As", 4.02, 2.02, -1.44]]}}}, "notes": {"on all the methods": ["Charges from +1 to −1 were calculated, in a supercell of 48 atoms whose images lie 10.6 Å apart. There, at one mean-value k-point, away from Γ, VASP relaxed 37 defect structures with PBEsol, and then, with r²SCAN, the best at each charge that the defect held. A relaxation stops, often at its first step in the second functional, once it is predicted to gain under 4 meV more in the first or 8 meV in the second (16 after its first step), and that gain is counted. One that runs out of steps may have up to 50 meV left. The size correction (after Kumagai and Oba) uses a static permittivity of 11.8. Of the structures in PBEsol, 24 began from random places, at a charge of +1. An earlier best structure at each such charge was also relaxed further in PBEsol, towards a tolerance of 0.2 meV. Where PBEsol left other forms near the best there, the lowest few were relaxed in r²SCAN too. That stage found no clearly lower state that is counted.", "Only its likeliest places and some random ones were calculated, so a lower one may have been missed.", "A guest that takes a host atom's site, and leaves that atom between the others, can count as this defect too, but the search often misses such forms. The values aren't compared with those of the two as separate defects, which may cost less.", "Only the nearest neighbours are listed, so longer bonds may be left out.", "Every value leaves out spin–orbit coupling, which in r²SCAN narrows the host's gap by 0.10 eV (7%).", "The host was relaxed with its symmetry kept. On a coarser k-mesh that both codes took, VASP's gap with the supercell's PAW files differs from our DFT code's in HSE06 by −0.003 eV (−0.2%), and in DD-RSH-CAM by −0.003 eV (−0.2%).", "DD-RSH-CAM's share of exact exchange comes from the electronic permittivity in r²SCAN, and wasn't made self-consistent. Fitted to the screening in the random-phase approximation on r²SCAN's bands, its inverse range is 1.20 Å⁻¹.", "The search can still miss a lower structure. In 91 settled defects of a random sample, twelve further random starting structures at each charge that they held lowered the least energy at some Fermi level by over 0.1 eV in 11, in r²SCAN's first supercell. The median of those falls was 0.4 eV (17% of the gap), and the largest 1.9 eV. Counting unstable charges too, 27 of 424 states fell by over 0.1 eV. This record's search had one more round than was tested there, and how often that still misses a structure wasn't measured.", "To scale any error here, 0.1 eV is 5.4% of this crystal's gap in HSE06. The tests and other runs of ours that the methods' notes cite mostly used earlier builds of the programs."], "on r²SCAN": ["Aligned by the mean electrostatic potential, HSE06's valence-band top lies 0.20 eV below r²SCAN's, and its conduction-band bottom 0.19 eV above r²SCAN's, whose gap is 1.45 eV with the supercell's settings. Unless it is said below, a deep level stays put while those edges move, so its depth changes by that edge's shift.", "With r²SCAN, VASP also relaxed the states that are stable or nearly so in a larger supercell, of 96 atoms whose images lie 13.9 Å apart, and corrected them likewise. That changed their energies by −0.01 eV at +1. In that cell they and the perfect crystal were last relaxed with four k-points in place of one, which by itself changed their energies by up to 0.01 eV. The results include those changes, while the structures are the first cell's. Any other charge takes the change of the nearest one that was repeated. Counting from the valence-band top, the first cell alone gave (+1/0) shallow, about 0.017 eV from the conduction-band bottom by a hydrogen-like model.", "The level (+1/0) is shallow: no deeper state of its electron was found by a search that began in PBEsol, and a hydrogen-like model with a calculated band mass of 0.17 free-electron masses binds it by roughly 0.017 eV.", "At a charge of +1, it has 4 As at 2.49 Å, 4 Ga at 2.89 Å and 2 Al at 2.90 Å.", "These energies put the crystal 4 meV per atom above its competing phases of other formulas, which is within the functional's error, so it is taken as level with them, which narrows the chemical potentials' range or fixes them. From its element at 0 K, whatever else that would form, it costs 0.95 eV less.", "With the Fermi level less than 0.39 eV above the valence-band top its energy is below zero, so it would form until it had pushed the Fermi level back.", "The chemical potentials rest on energies at 0 K in r²SCAN, by our DFT code, of the elements, the host and any competing phases, each relaxed within its symmetry and searched for lower magnetic states in small cells. Those phases were picked from lists of known and predicted crystals by earlier calculations and learned potentials' estimates, so one may have been missed. Unmeasured cells that seem to be only the host with a little of the guest weren't counted.", "The potentials depend on a compound of which our lists have no measured structure. If it isn't really so stable, the defect would usually cost less."], "on HSE06": ["Our DFT code then relaxed the perfect cell and two of the defect's structures in HSE06, on the same lattice. The perfect cell's atoms hardly moved. The valence-band top and the gap of 1.85 eV are HSE06's by our DFT code for the crystal's own cell, whose atoms were relaxed likewise, but on a k-mesh and with its symmetry kept. That hardly changed the gap.", "At each structure's end our DFT code searched for a lower electronic state, with the net spin free. The atoms were held in that search, so it can miss a state that is lower only once they have moved. For the states that count it found none more than 0.03 eV lower.", "With r²SCAN, VASP also relaxed the states that are stable or nearly so in a larger supercell, of 96 atoms whose images lie 13.9 Å apart, and corrected them likewise. That changed their energies by −0.01 eV at +1. In that cell they and the perfect crystal were last relaxed with four k-points in place of one, which by itself changed their energies by up to 0.01 eV. HSE06 wasn't run in that cell, and its energies at those charges are given the same changes. Any other charge takes the change of the nearest one that was repeated.", "As the Fermi level rises through the gap, the defect's charge goes from +1 to 0. (+1/0) is shallow: no deeper state of its electron was found, and a hydrogen-like model with a calculated band mass of 0.17 free-electron masses binds it by roughly 0.017 eV. No negative state was found to be stable in the gap.", "Counting from the valence-band top, the study from r²SCAN's energies, in the same gap, has (+1/0) shallow, about 0.017 eV from the conduction-band bottom by a hydrogen-like model.", "At a charge of +1, it has 4 As at 2.49 Å, 4 Ga at 2.89 Å and 2 Al at 2.90 Å.", "In HSE06 some of the charge is in a band at a charge of 0, so that state is left out.", "The defect's own relaxation in HSE06 gained 0.00 eV at +1.", "These further numbers aren't settled. A state at a charge of 0 isn't counted, since some of the charge is in a band. If it is counted, then by HSE06's own states, at +1 and 0, (+1/0) lies 0.29 eV inside the conduction band. The energy of so spread an electron depends on the cell. At its one k-point, the perfect crystal's lowest empty level lies 0.64 eV above the conduction-band bottom, and the electron gains up to 0.12 eV by exchange with itself.", "A shallow level's depth isn't the hybrid's own, since the model takes the mass and permittivity that the study in r²SCAN used."], "on DD-RSH-CAM": ["Our DFT code then relaxed the perfect cell and two of the defect's structures in DD-RSH-CAM, on the same lattice. The perfect cell's atoms moved by up to 0.01 Å, which gained 0.01 eV, and the defect's structures were given the same moves beforehand. The valence-band top and the gap of 2.01 eV are DD-RSH-CAM's by our DFT code for the crystal's own cell, whose atoms were relaxed likewise, but on a k-mesh and with its symmetry kept. That narrowed the gap by 0.01 eV. DD-RSH-CAM's share of exact exchange falls from 100% at short range to 10% at long range, which is the inverse of the crystal's electronic permittivity, and is half way between at 0.4 Å.", "At each structure's end our DFT code searched for a lower electronic state, with the net spin free. The atoms were held in that search, so it can miss a state that is lower only once they have moved. For the states that count it found none more than 0.03 eV lower.", "With r²SCAN, VASP also relaxed the states that are stable or nearly so in a larger supercell, of 96 atoms whose images lie 13.9 Å apart, and corrected them likewise. That changed their energies by −0.01 eV at +1. In that cell they and the perfect crystal were last relaxed with four k-points in place of one, which by itself changed their energies by up to 0.01 eV. DD-RSH-CAM wasn't run in that cell, and its energies at those charges are given the same changes. Any other charge takes the change of the nearest one that was repeated.", "As the Fermi level rises through the gap, the defect's charge goes from +1 to 0. (+1/0) is shallow: no deeper state of its electron was found, and a hydrogen-like model with a calculated band mass of 0.17 free-electron masses binds it by roughly 0.017 eV. No negative state was found to be stable in the gap.", "Counting from the valence-band top, the study from r²SCAN's energies, in HSE06's gap of 1.8 eV, has (+1/0) shallow, about 0.017 eV from the conduction-band bottom by a hydrogen-like model.", "At a charge of +1, it has 4 As at 2.50 Å, 4 Ga at 2.89 Å and 2 Al at 2.90 Å.", "In DD-RSH-CAM some of the charge is in a band at a charge of 0, so that state is left out.", "The defect's own relaxation in DD-RSH-CAM gained 0.00 eV at +1.", "These further numbers aren't settled. A state at a charge of 0 isn't counted, since some of the charge is in a band. If it is counted, then by DD-RSH-CAM's own states, at +1 and 0, (+1/0) lies 0.12 eV inside the conduction band. The energy of so spread an electron depends on the cell. At its one k-point, the perfect crystal's lowest empty level lies 0.54 eV above the conduction-band bottom, and the electron gains up to 0.19 eV by exchange with itself.", "A shallow level's depth isn't the hybrid's own, since the model takes the mass and permittivity that the study in r²SCAN used."]}, "run_times": ["HSE06 single point, with a search for lower states, in our DFT code (48 atoms): 129 s on 8 vCPUs (AMD EPYC).", "HSE06 relaxation, with a search for lower states, in our DFT code, 3 runs (48 to 49 atoms): 114 to 522 s each on 8 vCPUs (AMD EPYC, Intel Xeon).", "HSE06 band edges of the host in our DFT code (4 atoms): 5 s on 16 vCPUs (AMD EPYC).", "HSE06 relaxation of the host's own cell in our DFT code (4 atoms): 9 s on 8 vCPUs (AMD EPYC).", "HSE06 band edges of the host in our DFT code (4 atoms): 15 s on 8 vCPUs (Intel Xeon).", "DD-RSH-CAM single point, with a search for lower states, in our DFT code (48 atoms): 525 s on 8 vCPUs (Intel Xeon).", "DD-RSH-CAM relaxation, with a search for lower states, in our DFT code, 3 runs (48 to 49 atoms): 177 to 482 s each on 8 vCPUs (AMD EPYC, Intel Xeon).", "DD-RSH-CAM band edges of the host in our DFT code (4 atoms): 6 s on 16 vCPUs (AMD EPYC).", "DD-RSH-CAM relaxation of the host's own cell in our DFT code (4 atoms): 11 s on 8 vCPUs (AMD EPYC).", "DD-RSH-CAM band edges of the host in our DFT code (4 atoms): 22 s on 8 vCPUs (Intel Xeon).", "HSE06 single point of a reference in our DFT code (1 atoms): 7 s on 8 vCPUs (AMD EPYC).", "r²SCAN single point, with a search for lower states, in our DFT code, 2 runs (48 to 49 atoms): 24 to 69 s each on 8 vCPUs (AMD EPYC, Intel Xeon).", "r²SCAN single point of a reference in our DFT code (1 atoms): 3 s on 8 vCPUs (AMD EPYC)."]}